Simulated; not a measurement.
{"formula": "NaNd(SO4)2", "space_group": "P-1", "property": "lattice thermal conductivity", "of": {"temperature_K": 600}, "method": {"name": "the phonons' Boltzmann equation with three-phonon, four-phonon and isotope scattering, and wave-like tunnelling between branches, on forces from r²SCAN", "program": "Our DFT code, phono3py 4.13 and FourPhonon 1.3, with our own scripts for the force constants", "known_error": "In our tests near 300 K, some in PBEsol, crystals that were too anharmonic for this method or had imaginary modes came out at 0.3 to 4 times the measured value."}, "notes": ["Wavevectors q are in the reciprocal axes of the conventional cell.", "Our tests of these vibrations against measurement had no crystal with a partly filled 4f shell in the core.", "The remaining notes are on the crystal's structure and ground state.", "Nd is calculated as trivalent, with its 4f electrons held in the core, so their moment and levels are left out. Its PAW file is pslibrary's, regenerated with an added f projector that was set by agreement with VASP.", "The gap in r²SCAN is usually too narrow, but the 4f levels that are left out, above all Pr's and Tb's, can really lie inside a wide gap, and make the real one narrower still."], "caution": "Some of these results are doubtful; see the notes after them.", "structure": {"cell": {"a": 6.313, "b": 6.952, "c": 7.123, "alpha": 99.05, "beta": 96.35, "gamma": 90.7}, "sites": [["Na", "2i", 0.0595, 0.193, 0.2876], ["Nd", "2i", 0.3618, 0.6947, 0.2048], ["S", "2i", 0.1323, 0.3177, 0.7856], ["S", "2i", 0.4361, 0.7873, 0.7144], ["O", "2i", 0.0023, 0.1608, 0.8406], ["O", "2i", 0.0175, 0.5268, 0.2494], ["O", "2i", 0.247, 0.2458, 0.621], ["O", "2i", 0.2856, 0.7927, 0.5404], ["O", "2i", 0.3026, 0.393, 0.9445], ["O", "2i", 0.3115, 0.794, 0.879], ["O", "2i", 0.4108, 0.0446, 0.2535], ["O", "2i", 0.4399, 0.391, 0.3126]], "relaxed_in": "r²SCAN", "starting_structure": "a measured one from the Crystallography Open Database"}, "values": {"conductivity_W_per_m_K": null}, "ground_state": {"method": "r²SCAN", "program": "our DFT code", "energy_above_hull_meV_per_atom": 0, "magnetic_order_without_4f_moments": "none"}, "notes_on_the_results": {"notes": ["The conductivity isn't settled, since the calculation gives its phonons a mean width of 10.6% of their frequencies, which is too wide for the method, whose limit is 8%. That width may be the method's error, since the crystal has stiff bonds, with phonons up to 1242 cm⁻¹, and where such bonds swing, as in a molecular ion, this method can overstate four-phonon scattering. Without four-phonon scattering, whose calculated rates are unsure once they are so high, the mean width would be 4.1%. The fitted force constants give no imaginary phonon.", "The solution itself came to 1.03 W/(m K), as a mean over directions. That and the figures below may be far off, and count as no values. In our tests, crystals that were too anharmonic mostly came out at 0.4 to 0.9 times their measured conductivities, but CuI at 4 times. The force constants were fitted to the forces in 142 randomly displaced supercells, with Born charges found by perturbation theory in our DFT code with r²SCAN.", "By direction, the solution came to 1.13 W/(m K) along a, 1.01 along b and 0.92 along c, and its principal values are 0.88, 1.04 and 1.17. The lowest lies 30° from c.", "The heat capacity is 2.79 MJ/(m³ K). In displacements as large as classical thermal motion's, the cubic forces are 18% of the harmonic ones. The strongest bonds set that figure, which says little of a loosely held atom. Over all the modes, most of which carry little heat, the phonons' widths are on average 10.6% of their frequencies, and would be 4.1% without four-phonon scattering. Four-phonon collisions make 30% of the scattering of those that carry the heat.", "Half of the heat is carried by phonons below 49 cm⁻¹, and nine tenths below 248, in a spectrum that reaches 1242 and whose widest gap runs from 679 to 984. Half is carried by free paths of over 5.9 nm, in modes that hold 0.47% of the heat capacity. Half is carried by phonons that are faster than 2.6 km/s, and half by those that live longer than 1.8 ps. These medians follow whichever modes still carry the heat, so more scattering can raise them.", "By frequency, in steps of 100 cm⁻¹ from zero, the shares of the heat are 80, 8, 4, 0, 1, 2 and 2%, with 3% above 700. By branch, counted from the lowest at each wavevector, the first 6 carry 30, 28, 17, 2, 1 and 1%, and the other 66 together 20%.", "These are the 8 modes with the largest shares of the heat on this mesh of 245 wavevectors, each with its number of equivalent wavevectors, its frequency, speed and lifetime, and their joint share: branch 2 at q = (0, 1/7, 0), ×2, 19 cm⁻¹, 2.7 km/s, 24 ps, 5.7%; branch 1 at q = (0, 1/7, 0), ×2, 16 cm⁻¹, 2.9 km/s, 21 ps, 5.5%; branch 2 at q = (1/7, 0, 0), ×2, 22 cm⁻¹, 2.8 km/s, 11 ps, 3.2%; branch 3 at q = (1/7, 0, 0), ×2, 48 cm⁻¹, 6.0 km/s, 2.1 ps, 2.7%; branch 3 at q = (0, 1/7, 0), ×2, 39 cm⁻¹, 5.2 km/s, 2.4 ps, 2.1%; branch 3 at q = (0, 0, 1/5), ×2, 49 cm⁻¹, 4.5 km/s, 2.0 ps, 1.9%; branch 2 at q = (0, 0, 1/5), ×2, 26 cm⁻¹, 2.7 km/s, 5.5 ps, 1.9%; branch 3 at q = (1/7, 1/7, 0), ×2, 61 cm⁻¹, 5.5 km/s, 1.9 ps, 1.8%. The modes nearest Γ also stand for the longer waves that the mesh misses, so their shares, and those of the lowest frequencies, depend on the mesh. The four-phonon rates are sampled at random, so the lifetime and share of a mode that is scattered mostly that way can be far off.", "It would be 33% higher without four-phonon scattering, the same with one isotope of each element, and the same by relaxation times. Tunnelling between modes gives 50% of it, or 0.52 W/(m K), which is left out of the shares of the heat above. Our own correction for the longest sound waves, which phono3py's mesh samples poorly, gives 9% of the conductivity. In grains of 100 nm, whose walls scatter every phonon, it is 0.97 W/(m K), or 94% as much. That includes 0.52 W/(m K) of tunnelling, which was calculated again with the walls' scattering added to the modes' widths. Of the heat in those grains, tunnelling aside, half is carried below 52 cm⁻¹ and nine tenths below 267, and the lowest three branches carry 73%. With tunnelling, the conductivity within such a grain is 1.09 W/(m K) along a, 0.93 along b and 0.88 along c. Tunnelling isn't calculated again for the mean values without four-phonon scattering and with one isotope of each element, but is held at 0.52 W/(m K).", "By the fitted force constants, the lowest optical mode at Γ is 68 cm⁻¹, with 43% of its kinetic energy on Nd, 36% on O and 14% on S; and the lowest mode of the waves that double the cell, at q = (0, 0, 1/2), is 36 cm⁻¹, with 39% of its kinetic energy on Nd, 35% on O and 18% on S. Under 40 cm⁻¹ the fit can be off by tens of cm⁻¹, and can hide a weak instability. A mode can be low because its atoms are heavy, so these shares needn't show which atom is held most loosely.", "At 600 K its phonons are strongly damped. Heat then also shifts their frequencies, which is left out, and can change the value by a third or more. The widths and the four-phonon share may be too high, and the conductivity too low, since the crystal has stiff bonds, with phonons up to 1242 cm⁻¹, and where such bonds swing, as in a molecular ion, this method can overstate four-phonon scattering. The 4f levels of Nd, which scatter phonons and hold heat in a real crystal, are left out.", "A separate calculation of its harmonic spectrum, by frozen waves, found no imaginary mode at its own wavevectors."]}, "run_times": {"this_property": ["Drawing of randomly displaced supercells: 4 s on 4 vCPUs (AMD EPYC).", "Our DFT code, r²SCAN single point, 146 runs: from 7 s (72 atoms, 4 k-points) to 29 s (120 atoms, 2×2×2 k-mesh) on 16 vCPUs (AMD EPYC), summing to 32 min.", "Our DFT code, r²SCAN DFPT permittivity and Born charges with their ground state (24 atoms, 36 k-points): 95 s on 16 vCPUs (AMD EPYC).", "phono3py and FourPhonon, phonon Boltzmann transport with three-phonon scattering and randomly sampled four-phonon processes, after a fit of force constants to given forces (24 atoms, 245 three-phonon q-points): 21 min on 16 vCPUs (AMD EPYC).", "Together these used 15 vCPU-hours."]}}